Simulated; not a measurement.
{"material": "amorphous SiO₂/largely crystalline HfO₂ with an oxide layer of 75% Li and 25% Na", "family": "dipole layers between amorphous silica and largely crystalline hafnia", "design": {"dopant": "Li", "codopant": "Na", "share": 25}, "added_cations_1e14_per_cm2": {"Li": 5.44, "Na": 1.81}, "method": "Learned potentials made this structure. NEP89 quenched the two films, and PET-MAD relaxed them, and then, with every mass set to 25 u, melted the middle of the stack at 5000 K, held it at 3200 K for 4.5 ps, cooled it to 1400 K in 9 ps and then to 100 K, and relaxed it. r²SCAN at 500 eV (PAW, Γ point, dipole correction) then relaxed it for up to 12 steps, towards 0.12 eV/Å. Atoms tagged 0 stayed where the potentials put them, and those tagged 2 moved as one body. The undoped stacks' and crystalline oxides' values were calculated beforehand in the DFT code, with the same PAW files. A threshold shift is the vacuum step of a blank, which is the same stack with a layer of HfO₂, less this stack's.", "check_against_measurements": "This method missed its check: for six elements, differences between mean shifts were 0.32 V off, where 0.25 was allowed and predicting no change gives 0.44. That supports a large change's direction, and not its size. The other quantities are unchecked. No measured shift was compared for Li. No measured shift was compared for Na.", "limits": "There is no silicon channel, gate metal or fixed charge, and the layer was put at the interface by hand. The potentials have no explicit long-range electrostatics. PET-MAD's energies favour large dipoles more than r²SCAN's do, so it probably exaggerates differences between layers. The slab's free faces can set its gap. The melt's height is fixed by an assumed volume for each oxide, which the added thickness mostly repeats.", "note": "This is one small glass. Its step scatters from glass to glass by 0.6 to 1.2 V, depending on the layer, so only the mean of many is a prediction. A state's shares are as the DFT code divides it among the atoms, and another division would give other shares.", "zero_of_the_shifts": "The blank only adds HfO₂ to HfO₂, which should shift nothing, yet its vacuum step lies 0.26 ± 0.05 V from that of the stack with no layer, for an unknown cause. So the zero of these shifts is unsure by about that much, and those from the blank were mostly more negative than the measured ones.", "threshold_shift_of_all_cells_V": {"mean": -1.028, "standard_error": 0.078, "cells": 127, "mean_from_the_stack_with_no_layer": -0.762}, "r2SCAN": {"vacuum_step_hafnia_less_silica_eV": 0.544, "slab_gap_eV": 3.457, "highest_filled_state_shares": {"O": 0.95, "Si": 0.0, "Hf": 0.05, "Na": 0.0, "Li": 0.0}, "lowest_empty_state_shares": {"O": 0.65, "Si": 0.25, "Hf": 0.03, "Na": 0.02, "Li": 0.04}, "threshold_shift_V": -2.137, "largest_force_left_eV_per_angstrom": 0.725, "dopants": {"Li": {"effective_coordination_number": 3.12, "oxygen_bond_angstrom": 1.917, "share_of_its_oxygens_on_Si": 0.93, "share_of_its_oxygens_on_Hf": 0.4}, "Na": {"effective_coordination_number": 3.94, "oxygen_bond_angstrom": 2.396, "share_of_its_oxygens_on_Si": 0.33, "share_of_its_oxygens_on_Hf": 0.78}}, "Si_O_Si_bridges": 42, "oxygens_on_one_Si": 12, "O_O_bonds": 0}, "structure_from_the_learned_potentials": {"cell_angstrom": [10.5, 10.5, 28.0], "elements": "O O O Si O O Si O O Si Si Si O O Si Si O Si O Si O Si Si Si O O Si O Si O O O Si Si O O Si O O Si O O Si O O O O O O O O O O Si O Si Si O O Si O O O O O O O O Si O O O O O O O Hf Hf Hf Hf Hf Hf O Hf O Hf O O O O Hf O Hf O O O Hf O O Hf O O O O O O Hf Hf O O O O Hf Hf O O O O O O O O O O Hf O O O O O Hf Hf Hf Hf O Hf O Hf O O O O O Hf Na O Li Li Li O Li Li O Li O Na", "tags": "100100001000001110111101111100100010100001000010111100110001100001110101211222212111111212221122221122111111212121212111212221212211222212121221111111111111", "positions_angstrom": [[0.908, 6.715, 17.284], [1.394, 6.51, 7.693], [8.62, 4.161, 5.436], [1.004, 7.183, 11.311], [8.257, 10.079, 8.976], [5.277, 7.773, 5.908], [3.845, 8.242, 6.476], [9.301, 0.424, 6.874], [5.357, 8.152, 10.496], [4.896, 7.31, 9.186], [1.675, 0.043, 9.062], [8.517, 4.153, 8.564], [9.757, 8.275, 7.607], [2.667, 0.768, 8.024], [8.104, 0.143, 10.534], [7.484, 3.008, 10.736], [5.845, 1.786, 17.967], [6.628, 7.547, 6.762], [4.14, 5.994, 9.856], [2.026, 9.866, 12.124], [4.337, 2.193, 10.384], [8.253, 2.614, 15.585], [4.367, 3.67, 6.479], [5.596, 7.703, 12.069], [9.318, 9.709, 11.108], [9.122, 5.074, 12.495], [9.732, 4.296, 13.74], [2.08, 8.371, 11.469], [2.022, 5.938, 6.311], [6.277, 7.185, 8.328], [6.755, 10.494, 11.327], [3.202, 4.806, 6.344], [3.911, 0.792, 7.014], [8.727, 9.536, 7.525], [6.663, 2.431, 9.483], [3.847, 7.892, 8.08], [9.784, 9.193, 12.543], [3.892, 2.138, 6.056], [4.679, 3.568, 8.068], [0.535, 7.675, 8.414], [0.061, 2.708, 6.605], [0.3, 3.177, 13.298], [7.195, 4.681, 6.106], [7.486, 8.92, 6.694], [1.434, 8.998, 8.658], [0.747, 5.16, 5.594], [10.356, 7.627, 12.418], [3.81, 9.864, 6.233], [0.169, 7.11, 9.909], [8.557, 1.788, 11.045], [7.034, 7.094, 12.494], [4.661, 1.822, 13.004], [7.202, 4.192, 7.644], [10.064, 4.243, 6.256], [8.336, 3.425, 14.182], [3.563, 5.667, 11.375], [5.148, 2.332, 8.996], [7.341, 6.294, 6.045], [0.371, 0.977, 8.86], [4.767, 2.862, 11.839], [2.117, 0.209, 10.68], [2.702, 7.331, 5.721], [9.688, 4.899, 7.707], [8.979, 2.593, 8.68], [5.714, 4.137, 5.628], [3.811, 4.173, 11.905], [4.392, 6.625, 12.377], [8.195, 4.416, 10.134], [9.943, 1.676, 7.729], [1.929, 5.865, 11.474], [5.21, 1.019, 8.01], [5.288, 8.945, 13.04], [9.962, 0.802, 22.564], [8.8, 8.032, 16.221], [4.656, 4.586, 16.768], [1.213, 3.195, 20.548], [2.966, 4.613, 21.029], [1.213, 1.95, 22.136], [8.219, 7.195, 22.139], [10.003, 5.21, 17.081], [6.465, 4.614, 21.029], [6.293, 0.286, 16.888], [6.87, 5.983, 15.186], [8.075, 8.297, 18.227], [2.95, 4.571, 18.886], [2.867, 5.663, 17.041], [9.569, 1.614, 15.668], [8.224, 8.444, 20.557], [10.284, 4.387, 18.846], [1.215, 5.723, 20.749], [9.966, 9.859, 21.042], [1.216, 8.444, 20.556], [10.07, 0.184, 17.08], [6.142, 7.314, 17.724], [9.969, 8.491, 22.518], [2.964, 8.493, 22.512], [8.214, 1.948, 22.134], [2.962, 3.245, 22.504], [3.176, 7.164, 18.326], [6.723, 5.414, 17.191], [9.963, 3.244, 22.509], [4.714, 0.474, 20.745], [8.23, 3.831, 16.71], [4.44, 9.769, 16.705], [6.384, 9.582, 18.827], [6.246, 4.535, 18.903], [1.389, 8.408, 18.37], [1.371, 3.018, 18.469], [4.716, 5.727, 20.741], [9.966, 9.17, 18.747], [6.462, 3.244, 22.5], [1.431, 4.22, 16.763], [2.962, 9.861, 21.038], [4.603, 8.568, 18.452], [2.969, 6.05, 22.557], [8.66, 9.24, 13.652], [8.216, 0.471, 20.75], [0.145, 1.486, 18.308], [6.282, 9.158, 15.258], [2.921, 9.624, 18.957], [2.964, 0.804, 22.56], [6.91, 1.68, 15.51], [1.212, 0.472, 20.751], [4.712, 3.201, 20.546], [6.464, 9.862, 21.038], [3.064, 2.11, 18.01], [6.466, 6.051, 22.556], [8.139, 10.219, 17.272], [8.22, 3.195, 20.548], [8.217, 5.724, 20.745], [7.583, 7.776, 14.734], [4.637, 3.224, 18.467], [4.713, 1.95, 22.13], [4.717, 7.197, 22.136], [9.965, 6.049, 22.562], [9.966, 4.61, 21.034], [3.368, 7.256, 15.496], [1.216, 7.196, 22.14], [2.999, 9.934, 13.405], [6.467, 8.493, 22.509], [1.109, 9.49, 16.679], [4.715, 8.449, 20.553], [6.462, 0.804, 22.558], [4.174, 8.901, 14.842], [4.905, 2.872, 14.992], [6.357, 3.469, 11.813], [4.968, 0.154, 11.97], [10.235, 2.839, 11.599], [7.271, 5.017, 13.349], [8.462, 6.262, 17.962], [6.942, 10.244, 13.272], [8.526, 6.372, 11.495], [10.086, 5.287, 14.998], [0.312, 1.625, 14.179], [0.572, 10.161, 12.877], [0.589, 7.637, 15.196]]}, "structure_after_r2SCAN": {"cell_angstrom": [10.5, 10.5, 28.0], "elements": "O O O Si O O Si O O Si Si Si O O Si Si O Si O Si O Si Si Si O O Si O Si O O O Si Si O O Si O O Si O O Si O O O O O O O O O O Si O Si Si O O Si O O O O O O O O Si O O O O O O O Hf Hf Hf Hf Hf Hf O Hf O Hf O O O O Hf O Hf O O O Hf O O Hf O O O O O O Hf Hf O O O O Hf Hf O O O O O O O O O O Hf O O O O O Hf Hf Hf Hf O Hf O Hf O O O O O Hf Na O Li Li Li O Li Li O Li O Na", "tags": "100100001000001110111101111100100010100001000010111100110001100001110101211222212111111212221122221122111111212121212111212221212211222212121221111111111111", "positions_angstrom": [[0.819, 5.747, 16.894], [1.394, 6.51, 7.693], [8.62, 4.161, 5.436], [0.973, 7.022, 11.216], [8.257, 10.079, 8.976], [5.277, 7.773, 5.908], [3.845, 8.242, 6.476], [9.301, 0.424, 6.874], [5.273, 8.257, 10.43], [4.896, 7.31, 9.186], [1.675, 0.043, 9.062], [8.517, 4.153, 8.564], [9.757, 8.275, 7.607], [2.667, 0.768, 8.024], [8.079, 0.067, 10.551], [7.538, 2.987, 10.825], [5.734, 0.917, 17.391], [6.628, 7.547, 6.762], [4.213, 5.996, 9.906], [1.986, 9.665, 12.068], [4.244, 2.24, 10.328], [8.225, 1.63, 15.207], [4.367, 3.67, 6.479], [5.638, 7.789, 11.952], [9.27, 9.579, 11.129], [8.678, 4.257, 12.286], [9.61, 3.467, 13.335], [1.989, 8.257, 11.263], [2.022, 5.938, 6.311], [6.277, 7.185, 8.328], [6.739, 10.412, 11.34], [3.202, 4.806, 6.344], [3.911, 0.792, 7.014], [8.727, 9.536, 7.525], [6.642, 2.448, 9.549], [3.847, 7.892, 8.08], [9.718, 8.914, 12.526], [3.892, 2.138, 6.056], [4.679, 3.568, 8.068], [0.535, 7.675, 8.414], [0.061, 2.708, 6.605], [0.299, 2.544, 12.785], [7.195, 4.681, 6.106], [7.486, 8.92, 6.694], [1.434, 8.998, 8.658], [0.747, 5.16, 5.594], [10.336, 7.344, 12.361], [3.81, 9.864, 6.233], [0.129, 6.992, 9.833], [8.572, 1.668, 10.952], [6.994, 6.954, 12.21], [4.36, 1.709, 12.915], [7.202, 4.192, 7.644], [10.064, 4.243, 6.256], [8.382, 2.404, 13.796], [3.603, 5.683, 11.411], [5.148, 2.332, 8.996], [7.341, 6.294, 6.045], [0.371, 0.977, 8.86], [4.675, 2.79, 11.834], [2.007, 0.169, 10.704], [2.702, 7.331, 5.721], [9.688, 4.899, 7.707], [8.979, 2.593, 8.68], [5.714, 4.137, 5.628], [3.93, 4.23, 11.961], [4.318, 6.799, 12.386], [8.058, 4.45, 10.059], [9.943, 1.676, 7.729], [1.954, 5.761, 11.433], [5.21, 1.019, 8.01], [5.417, 8.959, 13.01], [9.88, -0.192, 22.106], [8.854, 7.181, 15.856], [4.566, 3.734, 16.357], [1.13, 2.201, 20.09], [2.883, 3.618, 20.571], [1.13, 0.955, 21.678], [8.136, 6.2, 21.681], [9.905, 4.277, 16.657], [6.382, 3.619, 20.571], [6.232, -0.654, 16.481], [6.921, 5.15, 14.817], [8.005, 7.361, 17.827], [2.84, 3.596, 18.443], [2.759, 4.754, 16.589], [9.604, 0.745, 15.332], [8.142, 7.449, 20.099], [10.196, 3.384, 18.373], [1.132, 4.728, 20.291], [9.883, 8.864, 20.584], [1.134, 7.45, 20.098], [10.014, -0.823, 16.622], [6.055, 6.323, 17.43], [9.886, 7.496, 22.06], [2.882, 7.498, 22.054], [8.132, 0.953, 21.676], [2.88, 2.251, 22.046], [3.1, 6.203, 17.914], [6.616, 4.491, 16.776], [9.881, 2.249, 22.051], [4.631, -0.52, 20.287], [8.119, 2.874, 16.277], [4.31, 8.964, 16.288], [6.281, 8.662, 18.378], [6.192, 3.541, 18.456], [1.32, 7.449, 17.939], [1.289, 2.052, 17.991], [4.633, 4.732, 20.283], [9.906, 8.214, 18.325], [6.379, 2.25, 22.042], [1.332, 3.275, 16.267], [2.88, 8.866, 20.58], [4.525, 7.609, 18.033], [2.886, 5.056, 22.099], [8.606, 8.803, 13.63], [8.134, -0.524, 20.292], [0.176, 0.44, 17.86], [6.138, 7.935, 15.109], [2.847, 8.668, 18.506], [2.881, -0.19, 22.102], [6.974, 0.593, 15.02], [1.129, -0.522, 20.293], [4.629, 2.206, 20.088], [6.381, 8.867, 20.58], [2.993, 1.267, 17.287], [6.383, 5.056, 22.098], [8.074, 9.306, 16.898], [8.137, 2.201, 20.09], [8.134, 4.729, 20.287], [7.614, 6.948, 14.38], [4.55, 2.332, 18.004], [4.63, 0.956, 21.672], [4.635, 6.202, 21.678], [9.882, 5.054, 22.104], [9.883, 3.616, 20.576], [3.215, 6.388, 15.131], [1.133, 6.201, 21.682], [2.999, 9.547, 13.295], [6.384, 7.498, 22.051], [1.064, 8.5, 16.228], [4.633, 7.454, 20.095], [6.379, -0.191, 22.1], [4.088, 8.063, 14.535], [3.648, 1.527, 15.049], [6.302, 3.229, 11.878], [4.981, 0.09, 12.128], [10.556, 1.756, 11.158], [7.121, 3.91, 13.459], [8.387, 5.343, 17.509], [7.071, 10.048, 13.288], [8.218, 5.773, 11.389], [9.979, 4.467, 14.566], [0.276, 1.069, 13.888], [0.532, 9.878, 12.849], [0.556, 6.69, 14.803]]}, "run_times": ["melt and quench of 2 cells with the learned potential PET-MAD, 64 runs (156 atoms): 2,222 to 4,991 s each on 4 vCPUs (AMD EPYC, Intel Xeon).", "r²SCAN relaxation, 127 runs (156 atoms): 95 to 758 s each on 16 vCPUs (AMD EPYC, Intel Xeon).", "HSE06 single point, 4 runs (156 atoms): 324 to 595 s each on 16 vCPUs (AMD EPYC, Intel Xeon)."]}